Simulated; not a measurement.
{"film": "amorphous In–Ga–Zn oxide (In:Ga:Zn = 3:1:1)", "defect": "an oxygen vacancy", "method": "Plane-wave PAW DFT in VASP 6.6.1, with the potentials In_d, Ga_d_GW, Zn, O and H, at 450 eV, in a periodic amorphous cell of about 72 metal atoms, made self-consistent at the one k-point (¼, ¼, ¼). Each run begins with a rough one in PBEsol, which in a charged cell gives a BRMIX warning, as it starts from neutral atoms. Every run is a single point at a structure that r²SCAN relaxed in our DFT code, in a cell that a learned potential had quenched. A defect's structure is a minimum from a search about one site. It needn't be the lowest there, nor its charge the stable one. The cell has one defect for about 100 O, and a uniform background cancels any charge. Its O are matched to the perfect film's by the least movement, which also names any vacant site, and a distance from the defect is from the nearest of that site and its H. r²SCAN and LAK are meta-GGAs, and HSE06 is a screened hybrid. A quadrupole coupling, as NMR sees it, is C_Q = eQV_zz/h, where V_zz is the largest principal value in size of the electric field gradient at the nucleus, with the atoms at rest and no spin. η is that tensor's asymmetry, from 0 to 1, and near 1 the sign of C_Q means little. Q is 2.85783 for ²H, −25.58 for ¹⁷O, 772 for ¹¹⁵In, 107 for ⁷¹Ga and 122 for ⁶⁷Zn, in mb (Pyykkö, Mol. Phys. 116, 1328, 2018), the last good to 8%. The cores are frozen, so their polarisation is left out. The atoms described are any H, any hydroxyl's O, the nearest metal to any H on metal and, where electrons are trapped, the nearby metal or pair of metals whose spheres gain most s electrons in r²SCAN. Beside an H, those must also match the metals that hold the electrons in our DFT code. If that leaves no O or no metal, the most changed one is added, which is that within 4 Å whose 1s level the defect moves most, up or down. In, Ga and Zn count as bonded to O within 2.65, 2.35 and 2.5 Å, and to H within 2.45, 2.2 and 2.25, and H to O within 1.3.", "film's_making": "The film is modelled by 8 cubic, periodic and stoichiometric cells of 168 atoms, with no surface and no hydrogen of their own. A learned potential cooled each from a melt, at 10 K/ps from 1,900 to 700 K, at no pressure. r²SCAN relaxed the cells to zero pressure, though a cube keeps a shear stress of about 1 GPa, and aged them: it put a vacancy (neutral, and +2) or a proton at each O, or a hydride beside each metal atom, relaxed, undid that and relaxed again, and kept any form that was over 0.04 eV lower with no O–O or metal–metal bond. A wider search can still find lower ones. A sputtered or ALD film isn't made so, and its structure may differ.", "known_errors": "Against PySCF's r²SCAN with all electrons in 11 small molecules, the gradients at In, Ga and Zn were on average 10 to 12% too small with the usual potentials, and 2 to 4% with semicore ones, which free the next s and p shells. With either they were about 4% too small at O, and 3% too large at H. In four cells of amorphous InGaZnO₄, semicore potentials raised In's by 10%, Ga's by 9% and Zn's by 4%. No value here is corrected for that. In five defects' cells with the usual potentials, a cutoff of 600 eV or four k-points moved an element's in r²SCAN by under 1% on average. No larger cell was tried, and no second code has repeated a film.", "lab_check": "Against seven measured couplings of Zn, Ga and O in crystalline oxides and hydroxides, r²SCAN's median miss was 20%, which misses our bar of 15%, LAK's 20% and HSE06's 18%. r²SCAN's were 20 to 26% too small at three Ga, 43% at the one Zn, and up to 17% too large at three O. With semicore potentials, which we tried afterwards, its median miss was 18%. We found none at In or H, or in a film.", "series": "Quadrupole couplings: oxygen vacancies in amorphous In–Ga–Zn oxide (In:Ga:Zn = 3:1:1)", "cell": {"name": "cell 3, site 154", "atoms_with_no_defect": "In42 Ga14 Zn14 O98", "side_Å": 13.0, "film's_density_g/cm³": 6.27}, "charge": "0", "metals_about_the_vacant_site_in_the_perfect_film": "In4", "atoms_within_4_Å_of_the_defect_or_described_below,_by_their_numbers_in_this_cell,_xyz_in_Å": "the vacant site: 0.00 0.00 0.00; In 31: 0.80 -1.67 -0.42; In 28: 0.85 0.04 1.86; In 24: 1.70 1.44 -1.25; O 160: -0.13 1.16 -2.29; O 163: -0.93 -1.44 -1.94; In 34: -2.07 0.29 -1.54; O 120: 1.99 1.58 0.80; O 75: 1.86 -0.69 -2.13; O 95: -2.91 0.92 0.26; O 108: -0.45 1.58 2.71; O 93: -0.43 -3.31 0.05; O 147: -0.63 3.39 0.06; O 106: -1.34 -1.66 2.76; In 26: 0.29 -0.62 -3.54; O 119: 1.73 -2.08 2.46; O 126: -3.16 -2.18 -0.06", "nuclei": [{"nucleus": "¹⁷O of atom 163", "is": "the most changed O within 4 Å", "neighbours_(and_how_many_O_each_metal_has)": "In at 2.11 Å (5 O), In at 2.14 Å (6 O), In at 2.18 Å (6 O), In at 2.31 Å (4 O)", "from_the_defect_Å": 2.59, "in_the_perfect_film": "In at 2.11 Å (6 O), In at 2.13 Å (6 O), In at 2.14 Å (6 O), In at 2.40 Å (6 O)", "moved_from_there_Å": 0.22, "in_the_perfect_film_in_r²SCAN": {"C_Q_MHz": 3.03, "η": 0.34}, "C_Q_MHz": {"r²SCAN": -2.11, "LAK": -2.09, "HSE06": -2.16}, "η": {"r²SCAN": 0.71, "LAK": 0.62, "HSE06": 0.81}}, {"nucleus": "¹¹⁵In of atom 31", "is": "a metal with a share of the trapped electrons", "neighbours": "O at 2.11, 2.24, 2.27 and 2.31 Å; nearest metal In at 2.85 Å", "from_the_defect_Å": 1.9, "in_the_perfect_film": "O at 2.06, 2.12, 2.14, 2.27, 2.33 and 2.40 Å; nearest metal Zn at 3.00 Å", "moved_from_there_Å": 0.25, "s_electrons_gained_in_r²SCAN": 0.13, "in_the_perfect_film_in_r²SCAN": {"C_Q_MHz": -241, "η": 0.67}, "C_Q_MHz": {"r²SCAN": 217, "LAK": 225, "HSE06": 230}, "η": {"r²SCAN": 0.71, "LAK": 0.74, "HSE06": 0.7}}, {"nucleus": "¹¹⁵In of atom 28", "is": "a metal with a share of the trapped electrons", "neighbours": "O at 2.19, 2.19, 2.20 and 2.37 Å; nearest metal In at 2.85 Å", "from_the_defect_Å": 2.05, "in_the_perfect_film": "O at 2.09, 2.13, 2.16, 2.20 and 2.25 Å; nearest metal Zn at 2.94 Å", "moved_from_there_Å": 0.21, "s_electrons_gained_in_r²SCAN": 0.11, "in_the_perfect_film_in_r²SCAN": {"C_Q_MHz": -192, "η": 0.84}, "C_Q_MHz": {"r²SCAN": -267, "LAK": -276, "HSE06": -285}, "η": {"r²SCAN": 0.59, "LAK": 0.55, "HSE06": 0.58}}], "other_atoms_within_4_Å": {"columns": "the atom (and its neighbours), its distance from the defect in Å, C_Q in MHz in the perfect film in r²SCAN, the same here in r²SCAN, LAK and HSE06, and η here in r²SCAN", "rows": ["In 24 (5 O, was 6 O) 2.56 323 227 224 240 0.39", "O 160 (In4) 2.57 1.12 -1.47 -1.34 -1.59 0.69", "In 34 (5 O, was 6 O) 2.59 -274 -230 -227 -243 0.08", "O 120 (In3) 2.66 5.25 5.54 4.98 5.88 0.44", "O 75 (In3Zn) 2.91 -1.91 1.31 1.32 1.34 0.81", "O 95 (In3) 3.06 5.37 5.22 4.87 5.47 0.57", "O 108 (In2Zn2) 3.17 -2.39 -2.73 -2.53 -2.87 0.37", "O 93 (In4) 3.34 2.70 2.72 2.52 2.86 0.47", "O 147 (In3) 3.45 4.16 4.60 4.20 4.88 0.55", "O 106 (InZn2) 3.49 3.20 2.46 2.26 2.62 0.04", "In 26 (6 O) 3.61 -100 -170 -168 -180 0.89", "O 119 (In2Zn2, was In3Zn) 3.66 3.26 -2.37 -2.21 -2.65 0.24", "O 126 (In3) 3.84 -4.11 -4.18 -3.93 -4.40 0.84"]}, "run_times": ["r²SCAN ground state, with core levels and field gradients, in VASP, 2 runs (167 to 168 atoms): 531 to 656 s each on 16 vCPUs (Intel Xeon).", "LAK ground state, with core levels and field gradients, in VASP (167 atoms): 998 s on 16 vCPUs (AMD EPYC).", "HSE06 ground state, with core levels and field gradients, in VASP (167 atoms): 2,410 s on 16 vCPUs (Intel Xeon)."]}